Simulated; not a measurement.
{"formula": "BaCaGe", "space_group": "Pnma", "property": "effective masses", "method": {"name": "r²SCAN without spin–orbit coupling or phonons, as the bare bands' conductivity masses, averaged over each edge's carriers at 300 K", "program": "The DFT code and BoltzTraP2 26.3.1", "known_error": "In our tests against HSE06 with spin–orbit coupling, r²SCAN's mean masses were 8% off for the electrons of 12 semiconductors and 13% off for the holes of nine, which were mostly too light."}, "notes": ["A carrier's mass is the harmonic mean over directions.", "The distance to the next band is the least at one k-point, among the states within 0.1 eV of the edge."], "caution": "The crystal's structure or ground state is in some doubt; see the notes after the results.", "structure": {"cell": {"a": 8.601, "b": 5.092, "c": 9.135}, "sites": [["Ba", "4c", 0.0276, 0.25, 0.1765], ["Ca", "4c", 0.1419, 0.25, 0.5759], ["Ge", "4c", 0.2827, 0.25, 0.8931]], "relaxed_in": "r²SCAN", "starting_structure": "a calculated one from the Materials Project"}, "values": {"electron_mass_mₑ": 0.36, "electron_masses_by_direction_mₑ": {"along b": 0.21, "along c": 0.46, "along a": 0.64}, "electron_density_of_states_mass_mₑ": 0.38, "effective_density_of_conduction_states_at_300_K_per_cm3": 5.8e+18, "conduction_bottom_at": "Γ", "distance_to_the_next_conduction_band_eV": 0.42, "hole_mass_mₑ": 0.97, "hole_masses_by_direction_mₑ": {"along b": 0.54, "along a": 1.1, "along c": 2.8}, "hole_density_of_states_mass_mₑ": 1.5, "effective_density_of_valence_states_at_300_K_per_cm3": 4.5e+19, "valence_top_at": "Γ", "distance_to_the_next_valence_band_eV": 0.05}, "ground_state": {"method": "r²SCAN", "program": "dft", "energy_above_hull_meV_per_atom": 0, "magnetic_order": "none"}, "notes_on_the_results": {"notes": ["The remaining notes are on the crystal's structure and ground state.", "In r²SCAN, a gap as narrow as this crystal's is often half the real one, or less."]}, "run_times": {"this_property": ["r²SCAN single point with band energies, 6 runs (12 atoms, 60 k-points): from 12 s (bands at 36 k-points) to 52 s (bands at 320 k-points) on 16 vCPUs, summing to 2.7 min.", "BoltzTraP2, band interpolation and Boltzmann transport (12 atoms, 8 bands, 632 irreducible k-points): 14 s on 4 vCPUs (Intel Xeon).", "Together these used 44 vCPU-minutes."]}}